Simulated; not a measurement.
{"material": "amorphous Si₀.₇B₀.₃O₁.₃₅N₀.₃₄ on GaAs", "family": "amorphous insulators on silicon, germanium and other cubic channels", "design": {"channel": "GaAs", "host": "Si", "guest": "B", "share": 0.3, "nitrogen": 0.2}, "what": "one periodic stack of amorphous Si₀.₇B₀.₃O₁.₃₅N₀.₃₄ and GaAs(001), with two interfaces", "formula": "Ga48As40B18N22O90Si42", "method": "A stack is periodic, with two abrupt interfaces on GaAs(001), and has no native oxide, interlayer, hydrogen or fixed charge. Both of the channel's faces end in Ga. The insulator has just enough extra anions to take the electrons of the faces' cut bonds. The insulator was melted and quenched between the faces by the learned potential PET-MAD, with every mass set to 25 u, under restraints that keep the channel whole, its back bonds free of anions, the anions apart and the film unpolarised. Then r²SCAN relaxed it for up to about eight steps at one k-point, with the channel's inner planes held, and lined up the two sides by the potentials at their atoms. The insulator's edges are medians over 5 cells of the glass alone, which PET-MAD quenched and r²SCAN relaxed. They are from PBE0 with 1/ε∞ of exact exchange, in one snapshot of PET-MAD's zero-point and 300 K vibrations. The channel's edges are HSE06's at r²SCAN's lattice, with the valence edge raised as spin–orbit coupling raises r²SCAN's. The code is our DFT code, but for the channel's lattice and spin–orbit shift and the glass's ε∞, which are VASP's.", "check_against_measurements": {"summary": "This method failed its check, against internal photoemission from one group on 12 channels and photoemission from seven groups on silicon. Between channels, a change in the insulator's conduction edge over the channel's valence edge was 0.68 eV off (root mean square), where 0.5 was allowed and predicting no change gives 0.70. A change of insulator was 0.69 eV off for electrons, against 0.64, and 0.87 for holes, against 0.92. Without silica, both were about twice as far off as predicting no change. Against internal photoemission, the conduction edges of insulators other than silica lay 0.5 eV too low on silicon, on average, and 0.5 eV too high on germanium. Barriers for holes were 0.7 eV too high on average, and Al₂O₃'s and HfO₂'s on silicon 0.9 to 2.3 eV too high. Nine of the alloy channels weren't compared, SiGe among them. The channel's gap, which the barrier for electrons subtracts, is unchecked, as are the density, the permittivity and the bonds.", "properties": {}}, "caveats": ["The potential feels no long-range field, and it sets where the ions near the interface end up, and so the interface's dipole. Melting eight pairs again in r²SCAN moved their mean barriers by up to 0.7 eV, and the standard errors leave that out.", "A stack has a gap if r²SCAN gives it over 0.3 eV at its one k-point. The others are averaged in, and the mean is unsound if they are the majority.", "By our own rule, a cell is partly crystallised if its cations' strongest Bragg peak is over half a perfect crystal's. Glassy ones have 0.15 to 0.4 of it, and some lie between.", "The hybrid's gaps of these glasses can miss those of real films by about 2 eV either way. Silica's is 9.9 eV against a measured 8.9 (Afanas'ev and Stesmans, 2000)."], "this_stack": {"electron_barrier_ev": null, "hole_barrier_ev": null, "r2scan_gap_at_one_k_point_ev": 0.023}, "mean_of_all_stacks": {"electron_barrier_ev": null, "hole_barrier_ev": null, "percent_with_a_gap": 40.0}, "partly_crystallised": false, "strongest_bragg_peak_of_the_cations": 0.173, "mean_atom_of_the_channel_faces": {"bonds_to_insulator_anions": 1.75, "bonds_to_insulator_cations": 0.0, "bonds_along_the_face": 0.125, "share_with_under_four_bonds": 0.125}, "largest_force_left_ev_angstrom": 0.066, "quench_ps": 13.8, "structure_from_learned_potential": {"lattice_angstrom": [[11.336, 0.0, 0.0], [0.0, 11.336, 0.0], [0.0, 0.0, 34.139]], "sites_fractional": [["Ga", 0.0025, 0.018, 0.4104], ["Ga", 0.2315, 0.2327, 0.4051], ["Ga", 0.9642, 0.4603, 0.4066], ["Ga", 0.2872, 0.7974, 0.4162], ["Ga", 0.4464, 0.9553, 0.4146], ["Ga", 0.7566, 0.279, 0.4047], ["Ga", 0.5074, 0.5303, 0.4182], ["Ga", 0.7204, 0.7407, 0.4216], ["As", 0.1205, 0.3762, 0.3683], ["As", 0.3698, 0.1124, 0.3706], ["As", 0.1266, 0.8809, 0.3736], ["As", 0.3703, 0.6331, 0.3745], ["As", 0.6025, 0.3799, 0.3731], ["As", 0.8624, 0.1235, 0.3702], ["As", 0.6167, 0.8738, 0.3753], ["As", 0.8736, 0.634, 0.3783], ["Ga", 0.9944, 0.2461, 0.3297], ["Ga", 0.2452, 0.9961, 0.3297], ["Ga", 0.002, 0.7492, 0.3341], ["Ga", 0.2534, 0.5064, 0.3321], ["Ga", 0.4953, 0.2438, 0.3318], ["Ga", 0.7401, 0.9919, 0.3319], ["Ga", 0.5007, 0.7472, 0.3328], ["Ga", 0.7469, 0.5034, 0.3348], ["As", 0.125, 0.125, 0.2906], ["As", 0.375, 0.375, 0.2906], ["As", 0.125, 0.625, 0.2906], ["As", 0.375, 0.875, 0.2906], ["As", 0.625, 0.125, 0.2906], ["As", 0.875, 0.375, 0.2906], ["As", 0.625, 0.625, 0.2906], ["As", 0.875, 0.875, 0.2906], ["Ga", 0.0, 0.0, 0.2491], ["Ga", 0.25, 0.25, 0.2491], ["Ga", 0.0, 0.5, 0.2491], ["Ga", 0.25, 0.75, 0.2491], ["Ga", 0.5, 0.0, 0.2491], ["Ga", 0.75, 0.25, 0.2491], ["Ga", 0.5, 0.5, 0.2491], ["Ga", 0.75, 0.75, 0.2491], ["As", 0.125, 0.375, 0.2075], ["As", 0.375, 0.125, 0.2075], ["As", 0.125, 0.875, 0.2075], ["As", 0.375, 0.625, 0.2075], ["As", 0.625, 0.375, 0.2075], ["As", 0.875, 0.125, 0.2075], ["As", 0.625, 0.875, 0.2075], ["As", 0.875, 0.625, 0.2075], ["Ga", 0.0, 0.25, 0.166], ["Ga", 0.25, 0.0, 0.166], ["Ga", 0.0, 0.75, 0.166], ["Ga", 0.25, 0.5, 0.166], ["Ga", 0.5, 0.25, 0.166], ["Ga", 0.75, 0.0, 0.166], ["Ga", 0.5, 0.75, 0.166], ["Ga", 0.75, 0.5, 0.166], ["As", 0.125, 0.125, 0.1245], ["As", 0.375, 0.375, 0.1245], ["As", 0.125, 0.625, 0.1245], ["As", 0.375, 0.875, 0.1245], ["As", 0.625, 0.125, 0.1245], ["As", 0.875, 0.375, 0.1245], ["As", 0.625, 0.625, 0.1245], ["As", 0.875, 0.875, 0.1245], ["Ga", 0.0, 0.0038, 0.0832], ["Ga", 0.2526, 0.2549, 0.0813], ["Ga", 0.0046, 0.5024, 0.0819], ["Ga", 0.2513, 0.7527, 0.08], ["Ga", 0.5005, 0.9982, 0.0818], ["Ga", 0.7581, 0.2458, 0.0851], ["Ga", 0.4953, 0.5053, 0.0834], ["Ga", 0.752, 0.7549, 0.082], ["As", 0.137, 0.385, 0.0378], ["As", 0.3902, 0.1358, 0.0389], ["As", 0.1254, 0.8951, 0.0385], ["As", 0.3906, 0.639, 0.0386], ["As", 0.6335, 0.3741, 0.0471], ["As", 0.8865, 0.1351, 0.0402], ["As", 0.6302, 0.8857, 0.0382], ["As", 0.9051, 0.6561, 0.0427], ["Ga", 0.0223, 0.2496, 0.9967], ["Ga", 0.2547, 0.0237, 0.9978], ["Ga", 0.9806, 0.841, 0.988], ["Ga", 0.2639, 0.5214, 0.9972], ["Ga", 0.5511, 0.2322, 0.001], ["Ga", 0.7591, 0.0169, 0.998], ["Ga", 0.5361, 0.7452, 0.9929], ["Ga", 0.7614, 0.5233, 0.0224], ["B", 0.7639, 0.3133, 0.6859], ["O", 0.6608, 0.5861, 0.9207], ["N", 0.9539, 0.9487, 0.4562], ["Si", 0.2632, 0.5419, 0.7142], ["N", 0.4038, 0.9438, 0.8913], ["B", 0.206, 0.2184, 0.9402], ["Si", 0.208, 0.8061, 0.7995], ["B", 0.2594, 0.0149, 0.659], ["Si", 0.6427, 0.6107, 0.7566], ["O", 0.6168, 0.7837, 0.6682], ["Si", 0.7573, 0.7533, 0.6598], ["O", 0.6737, 0.9232, 0.7371], ["O", 0.758, 0.9334, 0.8831], ["N", 0.271, 0.0074, 0.6955], ["Si", 0.6593, 0.0968, 0.6498], ["Si", 0.3082, 0.9911, 0.7415], ["B", 0.0838, 0.1838, 0.4691], ["O", 0.9931, 0.1993, 0.8511], ["O", 0.1157, 0.6583, 0.5211], ["N", 0.1837, 0.2251, 0.8227], ["O", 0.3572, 0.5355, 0.7486], ["O", 0.5818, 0.8957, 0.6109], ["O", 0.3913, 0.499, 0.8215], ["O", 0.1672, 0.0569, 0.8844], ["Si", 0.4768, 0.4864, 0.859], ["Si", 0.3865, 0.8521, 0.9307], ["B", 0.5389, 0.8225, 0.6396], ["N", 0.7256, 0.5552, 0.5762], ["O", 0.567, 0.0508, 0.6834], ["Si", 0.3958, 0.6012, 0.7885], ["O", 0.5033, 0.518, 0.5459], ["Si", 0.2137, 0.0366, 0.5144], ["Si", 0.57, 0.016, 0.73], ["Si", 0.3194, 0.1774, 0.8064], ["Si", 0.037, 0.7506, 0.5462], ["O", 0.3557, 0.0196, 0.5127], ["N", 0.361, 0.0886, 0.8429], ["N", 0.8993, 0.8259, 0.8327], ["B", 0.093, 0.4828, 0.7249], ["O", 0.7677, 0.6115, 0.6633], ["O", 0.3243, 0.2355, 0.9416], ["O", 0.9648, 0.3825, 0.6144], ["O", 0.7921, 0.0162, 0.5128], ["O", 0.6689, 0.1418, 0.9704], ["N", 0.9994, 0.9474, 0.6267], ["O", 0.3476, 0.6805, 0.5152], ["O", 0.7969, 0.5016, 0.9654], ["O", 0.6528, 0.6204, 0.9901], ["O", 0.1868, 0.4175, 0.7084], ["Si", 0.7986, 0.802, 0.8713], ["O", 0.9389, 0.6695, 0.5683], ["B", 0.9479, 0.3272, 0.7402], ["N", 0.5776, 0.1237, 0.5249], ["B", 0.9821, 0.7323, 0.8234], ["B", 0.656, 0.4154, 0.8076], ["Si", 0.1122, 0.9477, 0.598], ["Si", 0.8942, 0.9612, 0.6585], ["Si", 0.8501, 0.3983, 0.9338], ["N", 0.7313, 0.8191, 0.4712], ["O", 0.0678, 0.8168, 0.9451], ["O", 0.3204, 0.1847, 0.5792], ["Si", 0.1266, 0.1902, 0.8697], ["N", 0.8461, 0.8369, 0.6877], ["B", 0.2452, 0.0942, 0.5868], ["N", 0.7494, 0.1974, 0.6699], ["Si", 0.4079, 0.6357, 0.6401], ["N", 0.773, 0.7875, 0.6104], ["O", 0.8695, 0.7125, 0.9007], ["Si", 0.6459, 0.5355, 0.6709], ["O", 0.85, 0.9146, 0.9716], ["O", 0.745, 0.7104, 0.7498], ["O", 0.0922, 0.6271, 0.9024], ["O", 0.6948, 0.4034, 0.6751], ["Si", 0.5771, 0.6895, 0.9016], ["O", 0.5327, 0.1488, 0.9064], ["B", 0.8532, 0.1689, 0.693], ["O", 0.4481, 0.9564, 0.7437], ["B", 0.6188, 0.8036, 0.492], ["O", 0.6652, 0.7436, 0.8681], ["Si", 0.9144, 0.9544, 0.8043], ["Si", 0.2279, 0.6388, 0.4929], ["O", 0.4453, 0.2486, 0.8002], ["O", 0.2322, 0.8866, 0.7618], ["O", 0.1443, 0.2671, 0.9093], ["O", 0.7736, 0.2215, 0.4778], ["O", 0.989, 0.442, 0.7373], ["O", 0.2219, 0.8802, 0.8396], ["O", 0.4273, 0.7778, 0.6402], ["B", 0.0352, 0.906, 0.4857], ["O", 0.6474, 0.6014, 0.4188], ["O", 0.0947, 0.1561, 0.4288], ["O", 0.1512, 0.154, 0.9701], ["O", 0.5536, 0.8929, 0.508], ["O", 0.3249, 0.6042, 0.6025], ["Si", 0.7275, 0.1425, 0.5163], ["O", 0.5358, 0.3095, 0.9533], ["O", 0.3538, 0.3211, 0.5152], ["O", 0.5853, 0.1412, 0.6121], ["B", 0.2521, 0.5111, 0.5979], ["O", 0.82, 0.0506, 0.8209], ["O", 0.4764, 0.6163, 0.8787], ["Si", 0.3389, 0.4023, 0.4765], ["N", 0.9648, 0.8432, 0.5143], ["O", 0.5939, 0.5722, 0.7133], ["Si", 0.8444, 0.9034, 0.4886], ["Si", 0.5774, 0.186, 0.7999], ["Si", 0.4946, 0.0227, 0.5002], ["O", 0.0745, 0.7556, 0.7988], ["O", 0.6064, 0.4543, 0.8418], ["N", 0.7586, 0.9927, 0.6337], ["Si", 0.5825, 0.5733, 0.5837], ["O", 0.5317, 0.7078, 0.5695], ["N", 0.1579, 0.0471, 0.5598], ["N", 0.5152, 0.7735, 0.9383], ["O", 0.5055, 0.047, 0.4537], ["Si", 0.7895, 0.8422, 0.7348], ["O", 0.3502, 0.9266, 0.9694], ["Si", 0.9597, 0.6067, 0.8868], ["N", 0.5409, 0.5589, 0.6336], ["Si", 0.3685, 0.3094, 0.5619], ["B", 0.8809, 0.2736, 0.4667], ["O", 0.8884, 0.9045, 0.761], ["N", 0.8664, 0.2847, 0.7117], ["Si", 0.6565, 0.207, 0.9249], ["O", 0.5077, 0.3096, 0.5721], ["Si", 0.1548, 0.7078, 0.9365], ["O", 0.9886, 0.2554, 0.77], ["B", 0.6997, 0.573, 0.9568], ["O", 0.6929, 0.4928, 0.7788], ["O", 0.738, 0.2211, 0.5566], ["O", 0.1339, 0.5994, 0.7269], ["N", 0.8734, 0.3545, 0.4346], ["O", 0.457, 0.4735, 0.4644], ["O", 0.3039, 0.3195, 0.4406], ["O", 0.3046, 0.7026, 0.7995], ["O", 0.2116, 0.7087, 0.4524], ["O", 0.1536, 0.9306, 0.4882], ["O", 0.1668, 0.6273, 0.9748], ["Si", 0.2783, 0.9838, 0.8653], ["O", 0.915, 0.0682, 0.6916], ["O", 0.2331, 0.4976, 0.4845], ["Si", 0.5976, 0.1997, 0.5695], ["O", 0.9079, 0.478, 0.8991], ["O", 0.1248, 0.819, 0.5754], ["O", 0.5277, 0.6548, 0.7811], ["O", 0.5708, 0.6926, 0.4935], ["O", 0.9841, 0.235, 0.4835], ["O", 0.2889, 0.1144, 0.765], ["O", 0.4296, 0.386, 0.8891], ["O", 0.1352, 0.5256, 0.6089], ["O", 0.3558, 0.4596, 0.9586], ["O", 0.9417, 0.3189, 0.957], ["O", 0.9679, 0.6211, 0.8392], ["O", 0.177, 0.1584, 0.4917], ["O", 0.6702, 0.2964, 0.8018], ["B", 0.0483, 0.4494, 0.6121], ["B", 0.7053, 0.8984, 0.6139], ["Si", 0.0439, 0.1814, 0.8055], ["O", 0.7524, 0.1462, 0.8943], ["Si", 0.4831, 0.0647, 0.8711], ["Si", 0.7346, 0.0548, 0.8589], ["O", 0.2787, 0.7609, 0.9196], ["O", 0.597, 0.1314, 0.7564], ["O", 0.7289, 0.3341, 0.9223], ["O", 0.2864, 0.4071, 0.5829], ["Si", 0.8076, 0.6666, 0.5847], ["N", 0.2388, 0.0166, 0.6199], ["Si", 0.4089, 0.352, 0.9349], ["N", 0.5977, 0.079, 0.8372], ["O", 0.0317, 0.0377, 0.7982], ["O", 0.3301, 0.594, 0.6769], ["Si", 0.48, 0.6521, 0.5286]]}, "structure_after_r2scan": {"lattice_angstrom": [[11.336, 0.0, 0.0], [0.0, 11.336, 0.0], [0.0, 0.0, 34.139]], "sites_fractional": [["Ga", 0.9995, 0.0103, 0.4118], ["Ga", 0.2269, 0.2232, 0.4069], ["Ga", 0.9614, 0.4526, 0.4102], ["Ga", 0.288, 0.7862, 0.4181], ["Ga", 0.4451, 0.9452, 0.4146], ["Ga", 0.7539, 0.2724, 0.4075], ["Ga", 0.5048, 0.5157, 0.4208], ["Ga", 0.7211, 0.73, 0.4231], ["As", 0.1196, 0.3725, 0.3708], ["As", 0.3685, 0.1075, 0.3715], ["As", 0.1258, 0.8738, 0.3751], ["As", 0.3715, 0.6243, 0.375], ["As", 0.6028, 0.3734, 0.3736], ["As", 0.8615, 0.1197, 0.3714], ["As", 0.6187, 0.8678, 0.3756], ["As", 0.8734, 0.6262, 0.3791], ["Ga", 0.993, 0.2448, 0.3311], ["Ga", 0.2423, 0.9924, 0.3307], ["Ga", 0.0002, 0.7474, 0.3346], ["Ga", 0.2507, 0.5029, 0.3327], ["Ga", 0.4914, 0.2402, 0.3322], ["Ga", 0.7384, 0.9901, 0.3323], ["Ga", 0.4989, 0.7438, 0.3336], ["Ga", 0.7451, 0.5, 0.3355], ["As", 0.125, 0.125, 0.2906], ["As", 0.375, 0.375, 0.2906], ["As", 0.125, 0.625, 0.2906], ["As", 0.375, 0.875, 0.2906], ["As", 0.625, 0.125, 0.2906], ["As", 0.875, 0.375, 0.2906], ["As", 0.625, 0.625, 0.2906], ["As", 0.875, 0.875, 0.2906], ["Ga", 0.0, 0.0, 0.2491], ["Ga", 0.25, 0.25, 0.2491], ["Ga", 0.0, 0.5, 0.2491], ["Ga", 0.25, 0.75, 0.2491], ["Ga", 0.5, 0.0, 0.2491], ["Ga", 0.75, 0.25, 0.2491], ["Ga", 0.5, 0.5, 0.2491], ["Ga", 0.75, 0.75, 0.2491], ["As", 0.125, 0.375, 0.2075], ["As", 0.375, 0.125, 0.2075], ["As", 0.125, 0.875, 0.2075], ["As", 0.375, 0.625, 0.2075], ["As", 0.625, 0.375, 0.2075], ["As", 0.875, 0.125, 0.2075], ["As", 0.625, 0.875, 0.2075], ["As", 0.875, 0.625, 0.2075], ["Ga", 0.0, 0.25, 0.166], ["Ga", 0.25, 0.0, 0.166], ["Ga", 0.0, 0.75, 0.166], ["Ga", 0.25, 0.5, 0.166], ["Ga", 0.5, 0.25, 0.166], ["Ga", 0.75, 0.0, 0.166], ["Ga", 0.5, 0.75, 0.166], ["Ga", 0.75, 0.5, 0.166], ["As", 0.125, 0.125, 0.1245], ["As", 0.375, 0.375, 0.1245], ["As", 0.125, 0.625, 0.1245], ["As", 0.375, 0.875, 0.1245], ["As", 0.625, 0.125, 0.1245], ["As", 0.875, 0.375, 0.1245], ["As", 0.625, 0.625, 0.1245], ["As", 0.875, 0.875, 0.1245], ["Ga", 0.001, 0.001, 0.084], ["Ga", 0.2518, 0.2534, 0.0814], ["Ga", 0.004, 0.5017, 0.0821], ["Ga", 0.2508, 0.7505, 0.08], ["Ga", 0.4972, 0.999, 0.0823], ["Ga", 0.7579, 0.245, 0.086], ["Ga", 0.4964, 0.5022, 0.0837], ["Ga", 0.7498, 0.755, 0.0821], ["As", 0.1284, 0.3779, 0.0386], ["As", 0.3849, 0.1316, 0.0393], ["As", 0.121, 0.886, 0.04], ["As", 0.384, 0.6274, 0.039], ["As", 0.6305, 0.3676, 0.048], ["As", 0.8806, 0.128, 0.0424], ["As", 0.6191, 0.8777, 0.0393], ["As", 0.9012, 0.6537, 0.042], ["Ga", 0.0144, 0.2365, 0.9989], ["Ga", 0.2493, 0.0125, 1.0], ["Ga", 0.9673, 0.8276, 0.9916], ["Ga", 0.2465, 0.5165, 0.9982], ["Ga", 0.5408, 0.2328, 0.0007], ["Ga", 0.7488, 0.0095, 0.0022], ["Ga", 0.5246, 0.733, 0.9944], ["Ga", 0.7562, 0.5183, 0.0241], ["B", 0.7561, 0.2793, 0.6851], ["O", 0.6372, 0.5627, 0.9238], ["N", 0.9478, 0.9353, 0.4565], ["Si", 0.2441, 0.5068, 0.7142], ["N", 0.3935, 0.9366, 0.8961], ["B", 0.1926, 0.202, 0.942], ["Si", 0.2019, 0.788, 0.8015], ["B", 0.2419, 0.9967, 0.6619], ["Si", 0.6239, 0.584, 0.7573], ["O", 0.6083, 0.7471, 0.6708], ["Si", 0.7478, 0.7142, 0.6618], ["O", 0.6658, 0.9012, 0.7376], ["O", 0.7366, 0.9097, 0.8842], ["N", 0.2501, 0.0004, 0.6988], ["Si", 0.6539, 0.0673, 0.6491], ["Si", 0.2981, 0.9659, 0.7427], ["B", 0.0805, 0.1706, 0.4718], ["O", 0.976, 0.1705, 0.8534], ["O", 0.112, 0.6391, 0.5199], ["N", 0.1654, 0.1987, 0.8242], ["O", 0.3321, 0.5147, 0.7503], ["O", 0.571, 0.8579, 0.6141], ["O", 0.3762, 0.474, 0.8223], ["O", 0.1502, 0.0323, 0.887], ["Si", 0.46, 0.4657, 0.8602], ["Si", 0.3755, 0.8393, 0.9335], ["B", 0.5289, 0.7835, 0.6425], ["N", 0.7206, 0.517, 0.5799], ["O", 0.5622, 0.0319, 0.6843], ["Si", 0.3774, 0.5774, 0.7895], ["O", 0.4997, 0.4884, 0.5466], ["Si", 0.2098, 0.0133, 0.5141], ["Si", 0.5608, 0.9925, 0.7302], ["Si", 0.3058, 0.158, 0.8097], ["Si", 0.0269, 0.7258, 0.5443], ["O", 0.3517, 0.0001, 0.512], ["N", 0.3468, 0.0894, 0.851], ["N", 0.8859, 0.8024, 0.8361], ["B", 0.0742, 0.4477, 0.7251], ["O", 0.7553, 0.5738, 0.6673], ["O", 0.3097, 0.2239, 0.9443], ["O", 0.955, 0.3814, 0.6373], ["O", 0.7911, 0.0007, 0.515], ["O", 0.6618, 0.1354, 0.9724], ["N", 0.9913, 0.9199, 0.6283], ["O", 0.3464, 0.6567, 0.518], ["O", 0.7794, 0.4841, 0.9676], ["O", 0.6466, 0.614, 0.9923], ["O", 0.1715, 0.3795, 0.7125], ["Si", 0.7822, 0.779, 0.8731], ["O", 0.9238, 0.6436, 0.5635], ["B", 0.9312, 0.2932, 0.7416], ["N", 0.5739, 0.1034, 0.5253], ["B", 0.9752, 0.7139, 0.828], ["B", 0.6398, 0.3937, 0.8099], ["Si", 0.1046, 0.9165, 0.5981], ["Si", 0.8814, 0.9259, 0.6603], ["Si", 0.8353, 0.3818, 0.9364], ["N", 0.7261, 0.8046, 0.473], ["O", 0.0528, 0.8143, 0.9479], ["O", 0.3152, 0.1516, 0.5802], ["Si", 0.1101, 0.165, 0.8714], ["N", 0.8368, 0.8014, 0.6892], ["B", 0.239, 0.0624, 0.5876], ["N", 0.7499, 0.1682, 0.6652], ["Si", 0.3969, 0.596, 0.641], ["N", 0.7652, 0.7506, 0.6125], ["O", 0.8532, 0.6938, 0.9042], ["Si", 0.6324, 0.4985, 0.6732], ["O", 0.8392, 0.9069, 0.9765], ["O", 0.7252, 0.6843, 0.7509], ["O", 0.0746, 0.61, 0.9125], ["O", 0.6782, 0.3664, 0.6792], ["Si", 0.5591, 0.6677, 0.9029], ["O", 0.5293, 0.1419, 0.9114], ["B", 0.8459, 0.1366, 0.6916], ["O", 0.4375, 0.9303, 0.7414], ["B", 0.6139, 0.7839, 0.4937], ["O", 0.6511, 0.7168, 0.8699], ["Si", 0.8992, 0.9255, 0.8052], ["Si", 0.229, 0.6178, 0.4938], ["O", 0.4305, 0.2285, 0.801], ["O", 0.2254, 0.8557, 0.7611], ["O", 0.1281, 0.2434, 0.9108], ["O", 0.7724, 0.2064, 0.4793], ["O", 0.9714, 0.408, 0.739], ["O", 0.2285, 0.8714, 0.8388], ["O", 0.4173, 0.7378, 0.6441], ["B", 0.0308, 0.8887, 0.4848], ["O", 0.6375, 0.5983, 0.4195], ["O", 0.0933, 0.1444, 0.4315], ["O", 0.1399, 0.1403, 0.9733], ["O", 0.5453, 0.8711, 0.5094], ["O", 0.315, 0.5713, 0.6026], ["Si", 0.7238, 0.1262, 0.5171], ["O", 0.5025, 0.3333, 0.9622], ["O", 0.3512, 0.3005, 0.5182], ["O", 0.5791, 0.1041, 0.6108], ["B", 0.2414, 0.4783, 0.5986], ["O", 0.8008, 0.0207, 0.8201], ["O", 0.4581, 0.5962, 0.8799], ["Si", 0.3387, 0.3815, 0.4792], ["N", 0.9612, 0.8258, 0.5139], ["O", 0.5759, 0.5385, 0.7149], ["Si", 0.8401, 0.8894, 0.4893], ["Si", 0.5619, 0.1657, 0.8013], ["Si", 0.4916, 0.0025, 0.5005], ["O", 0.0666, 0.744, 0.8041], ["O", 0.5906, 0.431, 0.8445], ["N", 0.7482, 0.9558, 0.6354], ["Si", 0.5765, 0.5378, 0.5856], ["O", 0.5298, 0.6747, 0.5727], ["N", 0.1565, 0.0107, 0.5603], ["N", 0.5009, 0.7551, 0.9399], ["O", 0.5083, 0.0293, 0.4545], ["Si", 0.7762, 0.8124, 0.7355], ["O", 0.3463, 0.909, 0.9743], ["Si", 0.9484, 0.5905, 0.8919], ["N", 0.5304, 0.521, 0.6351], ["Si", 0.3617, 0.2795, 0.5645], ["B", 0.8792, 0.2623, 0.4689], ["O", 0.8758, 0.8694, 0.7628], ["N", 0.8528, 0.2481, 0.7128], ["Si", 0.663, 0.1799, 0.9249], ["O", 0.5001, 0.2818, 0.5764], ["Si", 0.1402, 0.7043, 0.9415], ["O", 0.9666, 0.2242, 0.7727], ["B", 0.6827, 0.5568, 0.959], ["O", 0.677, 0.4723, 0.7818], ["O", 0.7318, 0.2011, 0.5583], ["O", 0.1124, 0.5655, 0.7235], ["N", 0.869, 0.3474, 0.438], ["O", 0.4546, 0.4571, 0.4668], ["O", 0.3073, 0.2946, 0.4441], ["O", 0.2902, 0.6781, 0.8043], ["O", 0.2185, 0.6883, 0.4532], ["O", 0.15, 0.9113, 0.4864], ["O", 0.1575, 0.6412, 0.9835], ["Si", 0.2696, 0.972, 0.8685], ["O", 0.9033, 0.0323, 0.6929], ["O", 0.2317, 0.4759, 0.4866], ["Si", 0.5918, 0.1743, 0.5702], ["O", 0.8947, 0.4609, 0.9024], ["O", 0.1077, 0.7855, 0.5781], ["O", 0.5089, 0.6301, 0.7815], ["O", 0.5721, 0.6706, 0.497], ["O", 0.9821, 0.2247, 0.4859], ["O", 0.2826, 0.0777, 0.7717], ["O", 0.412, 0.3692, 0.8912], ["O", 0.1229, 0.4963, 0.6075], ["O", 0.3038, 0.4548, 0.9535], ["O", 0.9248, 0.3042, 0.961], ["O", 0.9688, 0.6039, 0.845], ["O", 0.1691, 0.1397, 0.4958], ["O", 0.6551, 0.2749, 0.8037], ["B", 0.0374, 0.4328, 0.6221], ["B", 0.6941, 0.8614, 0.6158], ["Si", 0.0265, 0.1527, 0.8076], ["O", 0.7533, 0.1204, 0.8944], ["Si", 0.4713, 0.0588, 0.8763], ["Si", 0.7206, 0.03, 0.8589], ["O", 0.2623, 0.755, 0.9224], ["O", 0.5825, 0.1038, 0.7592], ["O", 0.7153, 0.3136, 0.9245], ["O", 0.2769, 0.3704, 0.5876], ["Si", 0.798, 0.6338, 0.5839], ["N", 0.2232, 0.9891, 0.6225], ["Si", 0.3828, 0.3489, 0.9372], ["N", 0.5823, 0.0657, 0.8411], ["O", 0.0164, 0.0089, 0.8006], ["O", 0.3154, 0.546, 0.6762], ["Si", 0.4793, 0.6249, 0.5307]]}, "definitions": "The barrier for holes is the channel's valence edge less the insulator's, and that for electrons is the insulator's conduction edge less the channel's. By our own rule, the glass's valence edge passes over one filled level for every 20 anions, which in oxides usually puts it 0.2 to 0.7 eV under the highest, and with nitrogen can put it further. Its conduction edge passes over up to as many empty levels that are spread over fewer than ten atoms.", "notes_on_the_results": {"why_null": "Most of this design's stacks have no gap, so charge can cross their interfaces and pin the line-up. The mean barriers are left null, as are those of each stack with no gap."}, "run_times": ["r²SCAN and HSE06 on the channel's crystal in our DFT code (8 atoms): 46 s on 16 vCPUs (Intel Xeon).", "melt, quench and vibrations of the glass with PET-MAD, 6 runs (126 atoms): 1,902 to 2,313 s each on 4 vCPUs (AMD EPYC, Intel Xeon).", "r²SCAN relaxation of the glass in our DFT code, with no result: 1,329 s on 16 vCPUs (Intel Xeon).", "r²SCAN relaxation of the glass in our DFT code, 5 runs (126 atoms): 247 to 482 s each on 16 vCPUs (Intel Xeon).", "levels of the glass in our DFT code, once with HSE06 and twice with dielectric-dependent PBE0, 5 runs (126 atoms): 265 to 367 s each on 16 vCPUs (AMD EPYC, Intel Xeon).", "melt and quench of the insulator on the channel with PET-MAD, 10 runs (260 atoms): 509 to 1,192 s each on 16 vCPUs (AMD EPYC, Intel Xeon).", "r²SCAN relaxation of the stack in our DFT code, 10 runs (260 atoms): 270 to 664 s each on 16 vCPUs (Intel Xeon)."]}